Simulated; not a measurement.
{"formula": "NaNO", "space_group": "P2_1/c", "property": "band gap", "method": {"name": "HSE06, without phonons or spin–orbit coupling, but for the values that name the coupling", "program": "dft"}, "notes": ["HSE06's band edges were sought on its k-mesh, at points where the ground state's bands lie at or near their edges, and where its own levels pointed to a narrower gap. So a place that symmetry doesn't fix is usually taken from those bands, and is only rough.", "Coordinates of k are in the reciprocal axes of the conventional cell."], "structure": {"cell": {"a": 5.087, "b": 9.138, "c": 6.034, "beta": 98.73}, "sites": [["Na", "4e", 0.1808, 0.0644, 0.2811], ["Na", "4e", 0.2886, 0.7487, 0.9356], ["N", "4e", 0.2837, 0.1715, 0.8435], ["N", "4e", 0.4043, 0.0716, 0.7528], ["O", "4e", 0.0271, 0.1526, 0.8626], ["O", "4e", 0.2704, 0.5495, 0.1783]], "relaxed_in": "r²SCAN", "starting_structure": "a calculated one from the Open Quantum Materials Database"}, "values": {"band_gap_eV": 4.9, "gap_type": "indirect", "valence_top_at": "near k = (0.5, 0.39, 0)", "conduction_bottom_at": "Γ", "least_direct_gap_eV": 5.0, "least_direct_gap_at": "near k = (0.4, 0, 0.04)", "band_gap_with_spin_orbit_eV": 4.9}, "ground_state": {"method": "r²SCAN", "program": "dft", "energy_above_hull_meV_per_atom": 72, "band_gap_eV": 3.77, "magnetic_order": "none"}, "notes_on_the_results": {"notes": ["Spin–orbit coupling doesn't change the gap in r²SCAN on this structure, and so is taken not to change HSE06's."], "on_the_method": {"known_error": "In our tests on crystals other than halides to which it gave 4 to 6 eV, HSE06 missed 14 measured band gaps by 0.4 eV on average, nearly always too narrow, and 28 edges of absorption by as much, either way."}}, "run_times": {"this_property": ["HSE06 single point with band energies (24 atoms, 24 k-points, bands at 6 k-points): 29 s on 16 vCPUs (AMD EPYC).", "r²SCAN+SOC single point with band energies (24 atoms, 40 k-points, with a search for the band edges over many further k-points): 16 s on 16 vCPUs (AMD EPYC).", "Together these used 12 vCPU-minutes.", "Of these, the runs added for a study of the band edges with spin–orbit coupling (methods run: r²SCAN+SOC) used 4.3 vCPU-minutes.", "A calculation may also rest on runs that weren't added for it."]}}